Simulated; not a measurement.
{"formula": "Li2PbGeSe2S2", "space_group": "C2", "property": "relaxed structure and formation energy", "method": {"name": "r²SCAN", "program": "dft", "known_error": "On compounds other than oxides and halides in our tests, it missed measured formation enthalpies by 0.06 eV per atom and volumes by 1.6% on average. Its competing phases and elements may have used any of our builds. Put on one zero, their energies agreed within 0.13 meV per atom in nine of ten, but about one magnetic run in fifty ended in another state."}, "notes": ["A learned potential took the relaxation's first steps, and DFT finished it. No distortion of lower symmetry was looked for, except any that an order of spins or orbitals brings, so the crystal may be unstable against one.", "The values with spin–orbit coupling rest on a further run, with no atom moved. All the others leave it out. In our tests on four compounds of Pb, formation energies lay 0.12 eV per atom below measured enthalpies on average without the coupling, and 0.03 below with it.", "The hull is built from a list of measured and predicted phases of these elements, in the same method. Most of those were relaxed by a learned potential and then loosely by DFT, which in a few left the potential's cell as it was.", "Without spin–orbit coupling, which lowers free atoms of Tl, Pb, Bi and Po, the cohesive energy is too high.", "Our list of phases has no other structure of this formula, so none was compared.", "The gap in r²SCAN is typically 20 to 30% too narrow, by our tests.", "With spin–orbit coupling a gap in r²SCAN is usually too narrow, so it needn't be nearer the real one than the gap without."], "structure": {"cell": {"a": 10.445, "b": 6.706, "c": 6.662, "beta": 128.58}, "sites": [["Li", "4c", 0.2513, 0, 0.2687], ["Pb", "2a", 0, 0.4678, 0], ["Ge", "2b", 0, 0.0199, 0.5], ["Se", "4c", 0.166, 0.8117, 0.8612], ["S", "4c", 0.1523, 0.2091, 0.4482]], "relaxed_in": "r²SCAN", "before_relaxation": {"source": "a calculated one from the Open Quantum Materials Database", "space_group": "C2", "cell": {"a": 10.442, "b": 6.712, "c": 6.701, "beta": 129.16}, "sites": [["Li", "4c", 0.2494, 0, 0.268], ["Pb", "2a", 0, 0.4743, 0], ["Ge", "2b", 0, 0.0161, 0.5], ["Se", "4c", 0.1672, 0.8046, 0.8671], ["S", "4c", 0.1571, 0.2068, 0.4555]]}}, "values": {"formation_energy_eV_per_atom": -0.901, "energy_above_hull_meV_per_atom": 13, "cohesive_energy_eV_per_atom": 3.5, "band_gap_eV": 2.17, "gap_is_direct": false, "least_direct_gap_eV": 2.3, "density_g_per_cm3": 4.7, "volume_Å3_per_atom": 22.8, "magnetic_order": "none", "formation_energy_with_spin_orbit_eV_per_atom": -0.87, "band_gap_with_spin_orbit_eV": 1.52, "least_direct_gap_with_spin_orbit_eV": 1.63, "dimensions_of_bonding": 3, "is_polar": true, "nearest_neighbours_Å": {"Ge–S": 2.22, "Ge–Se": 2.35, "Li–S": 2.45, "Pb–S": 2.92}, "neighbours": {"Li": "2 S at 2.45 Å and 2 Se at 2.60 and 2.61 Å [LiS₂Se₂, with angles of 91 to 146°]", "Pb": "2 S at 2.92 Å and 4 Se (2 at 3.18 and 2 at 3.34 Å)", "Ge": "2 S at 2.22 Å and 2 Se at 2.35 Å [GeS₂Se₂ tetrahedron]", "Se": "1 Ge at 2.35 Å, 2 Li at 2.60 and 2.61 Å and 2 Pb at 3.18 and 3.34 Å", "S": "1 Ge at 2.22 Å, 2 Li at 2.45 Å and 1 Pb at 2.92 Å"}, "shortest_distances_of_other_pairs_Å": {"Li–Pb": 3.75, "Li–Ge": 3.78}, "lowest_mixture_of_other_formulas": [{"formula": "Li2GeSeS2", "space_group": "Cmc2_1", "share_of_atoms": 0.75, "formation_energy_eV_per_atom": -0.994, "structure_is_from": "Alexandria"}, {"formula": "PbSe", "space_group": "Fm-3m", "share_of_atoms": 0.25, "formation_energy_eV_per_atom": -0.676, "structure_is_from": "the Materials Project"}], "energy_above_that_mixture_meV_per_atom": 13}, "notes_on_the_results": {"notes": ["Through its 2 Se and 2 S, Li shares edges with 2 Pb, and corners with 4 Li (Li–S/Se–Li 137 to 140°), 2 Pb and 4 Ge. Through its 4 Se and 2 S, Pb shares edges with 4 Li, and corners with 4 Li, 4 Pb (Pb–Se–Pb 144°) and 6 Ge. Through its 2 Se and 2 S, Ge shares corners with 8 Li and 6 Pb.", "The formation energy is relative to bcc Li, fcc Pb, diamond Ge, trigonal Se and orthorhombic S₈.", "No moments survive from a start with parallel spins.", "The band gap is indirect, from the zone-boundary point k = (1, 0, −0.5) to a point near k = (0.33, 0.27, 0.27). The least direct gap lies at a point near k = (0.56, 0, −0.72). Here k is in the reciprocal axes of the conventional cell."]}, "run_times": {"relaxation_and_ground_state": ["The learned potential PET-MAD, first guess at the structure, which DFT may not use (8 atoms): 11 s on 4 vCPUs (AMD EPYC).", "r²SCAN single point, 3 runs (8 atoms): from 7 s (36 k-points) to 29 s (6×6×6 k-mesh) on 4 vCPUs (Intel Xeon), summing to 60 s.", "r²SCAN relaxation (8 atoms, 60 k-points, 6 steps): 17 s on 4 vCPUs (Intel Xeon).", "r²SCAN single point with band energies, 4 runs (8 atoms, 60 k-points): from 8 s (bands at 15 k-points) to 34 s (bands at 106 k-points) on 4 vCPUs (Intel Xeon), summing to 69 s.", "r²SCAN+SOC single point with band energies (8 atoms, 36 k-points, bands at 10 k-points): 20 s on 4 vCPUs (Intel Xeon).", "r²SCAN+SOC single point with band energies (8 atoms, 36 k-points, with a search for the band edges over many further k-points): 18 s on 16 vCPUs (Intel Xeon).", "Together these used 17 vCPU-minutes."]}}